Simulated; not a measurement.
{"formula": "BaPdZnAl", "space_group": "R3m", "property": "plasma frequency and Fermi velocity", "method": {"name": "r²SCAN", "program": "The DFT code and BoltzTraP2 26.3.1", "known_error": "In our tests on 28 metals, its plasma frequencies missed the measured ones by 13% in the median and were mostly too high, most of all in the magnets Fe and FeSn, at 1.7 and 2.6 times the measured."}, "notes": ["BoltzTraP2 interpolated the bands from 264 irreducible k-points. The sums over the Fermi surface are at 300 K, without spin–orbit coupling. The plasma frequency is Drude's, unscreened. All electrons are taken to have one mean free path λ, which isn't calculated. Correlations that make electrons heavier are left out."], "structure": {"cell": {"a": 4.393, "c": 17.871}, "sites": [["Ba", "3a", 0, 0, 0], ["Pd", "3a", 0, 0, 0.4921], ["Zn", "3a", 0, 0, 0.1894], ["Al", "3a", 0, 0, 0.8087]], "relaxed_in": "r²SCAN", "starting_structure": "a calculated one from the Alexandria database"}, "values": {"plasma_frequency_eV": 4.91, "rms_fermi_velocity_1e5_m_per_s": 5.96, "resistivity_times_mean_free_path_1e-16_ohm_m2": 13.8, "lowest_plasma_frequency_eV": 2.09, "highest_plasma_frequency_eV": 5.83, "resistivity_times_mean_free_path_along_best_axis_1e-16_ohm_m2": 10.2, "resistivity_times_mean_free_path_along_worst_axis_1e-16_ohm_m2": 45.9}, "ground_state": {"method": "r²SCAN", "program": "dft", "energy_above_hull_meV_per_atom": 52, "magnetic_order": "none"}, "notes_on_the_results": {"notes": ["The plasma frequency is 5.83 eV in the ab plane and 2.09 along c, with a root mean square of 4.91. On their own k-mesh, these sums have 0.65 states per eV and atom at the Fermi level.", "The resistivity times λ is 10.2 × 10⁻¹⁶ Ω m² in the ab plane and 45.9 along c, with a harmonic mean of 13.8."]}, "run_times": {"this_property": ["r²SCAN single point with band energies, 3 runs (4 atoms, 500 k-points): from 14 s (bands at 98 k-points) to 31 s (bands at 320 k-points) on 4 vCPUs (Intel Xeon), summing to 62 s.", "BoltzTraP2, band interpolation and Boltzmann transport, 2 runs (4 atoms, 3 bands): 8 s (98 irreducible k-points) and 9 s (264 irreducible k-points) on 4 vCPUs (Intel Xeon).", "Together these used 5.3 vCPU-minutes."]}}